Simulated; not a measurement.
{"formula": "Ti2Pt2AlSb", "space_group": "I-42d", "property": "refractive index and optical absorption", "method": {"name": "r²SCAN by independent particles, moved to HSE06's gap, without excitons, local fields, phonons or spin–orbit coupling", "program": "dft", "known_error": "In our tests on 54 crystals with direct gaps over 1.2 eV, it missed the refractive index measured below the gap by 3% on average, while Abbe numbers were about a quarter too high, and absorption near the edge was often only half the measured."}, "notes": ["If p, d or f levels of Pt and Sb form a band edge, spin–orbit coupling mixes them, which can brighten a weak or forbidden transition, though not one that parity forbids.", "The onsets share the error of HSE06's gap. In our tests on nine compounds of Pd, Pt or Ir without moments, none an oxide, fluoride or chloride, HSE06 missed the measured gap by 0.3 eV on average, either way.", "The remaining notes are on the crystal's structure and ground state.", "In an intermetallic compound, boride, carbide or silicide of a transition metal, the gap in r²SCAN can be too wide as well as too narrow.", "With spin–orbit coupling a gap in r²SCAN is usually too narrow, so it needn't be nearer the real one than the gap without."], "caution": "Some of these results are doubtful; see the notes after them.", "structure": {"cell": {"a": 6.091, "c": 12.174}, "sites": [["Ti", "8c", 0, 0, 0.2446], ["Pt", "8d", 0.2363, 0.25, 0.125], ["Al", "4a", 0, 0, 0], ["Sb", "4b", 0, 0, 0.5]], "relaxed_in": "r²SCAN", "starting_structure": "a calculated one from the Open Quantum Materials Database"}, "values": {"refractive_index_at_long_wavelengths": 4.03, "electronic_permittivity": 16.2, "refractive_index_at_589_nm": 5.61, "refractive_index_at_589_nm_by_polarisation": {"across c": 5.65, "along c": 5.52}, "birefringence_at_long_wavelengths": 0.011, "birefringence_at_589_nm": 0.13, "abbe_number": null, "onset_of_direct_absorption_at_1_per_μm_eV": 1.7, "onset_above_band_gap_eV": 0.25, "onset_of_direct_absorption_at_10_per_μm_eV": 2.01, "direct_absorption_at_589_nm_per_μm": 14, "efficiency_of_an_ideal_solar_cell_0.5_μm_thick_by_direct_absorption_percent": 23.1}, "ground_state": {"method": "r²SCAN", "program": "dft", "energy_above_hull_meV_per_atom": 0, "magnetic_order": "none"}, "notes_on_the_results": {"notes": ["Every transition is moved up by 0.51 eV, which makes the least direct gap 1.46 eV, as in HSE06. That is also its band gap.", "The transition across r²SCAN's least direct gap, at Γ, is forbidden or nearly so: its Kane energy 2|p|²/m is under 0.01 eV. The first transition at that point whose mean Kane energy is 1 eV or more lies 1.26 eV higher.", "The polarisations' onsets lie close together: their spread, from where one reaches 1 per μm to where all do, is 0.05 eV.", "Up to 8 eV, the mean ε₂, smoothed, has peaks of 34 at 2.5 eV and 15 at 5.8 eV.", "Light of 589 nm lies above the direct gap, so the index there is the real part of a complex one, which we haven't tested and which can change fast with the wavelength. The mean index rises by 0.2551 from 656 to 486 nm, for an Abbe number of 18.1, which doesn't count, since the crystal absorbs at or near those wavelengths.", "Sunlight (AM1.5G) offers 30.6 mA/cm² above the band gap of 1.46 eV, of which a film 500 nm thick on a mirror, with no reflection at its front, absorbs 21.8. With only the radiative loss of a perfect absorber with that gap, a film's efficiency would be 23.1%.", "Spin–orbit coupling, which is left out, narrows the least direct gap by 0.09 eV, and may move the onsets by as much."]}, "run_times": {"this_property": ["HSE06 single point with band energies, 2 runs (12 atoms, 75 k-points): 59 s (bands at 1 k-point) and 61 s (bands at 4 k-points) on 16 vCPUs (AMD EPYC).", "r²SCAN single point with independent-particle optics, 2 runs (12 atoms, 147 k-points): 27 s (1 k-point for the optics, 57 empty bands) and 7.2 min (85 empty bands) on 4 vCPUs (AMD EPYC).", "Together these used 63 vCPU-minutes."]}}